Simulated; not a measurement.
{"formula": "Ba3Te2O9", "space_group": "P6_3/mmc", "property": "point defect", "of": {"defect": "Cl on O's site", "site": ["O", "6h", 0.8572, 0.7144, 0.25]}, "method": {"name": "r²SCAN supercell at one k-point, searched from several starting structures in PBEsol, corrected for its size, and set against HSE06's band edges", "program": "VASP 6.6.1, with our DFT code for the band edges and the permittivity, and pydefect 0.10.1 for the correction", "known_error": "Twenty donors' levels were 0.15 eV from measured ones on average, but the seven deeper than 0.1 eV were 0.4 off and the worst 1.4; formation energies were 0.5 eV off for Schottky and Frenkel pairs, nearly all in halides, and a like calculation of neutral oxygen vacancies was 0.8 eV off."}, "notes": ["Charges from +1 to −1 were calculated, in a supercell of 84 atoms whose images lie 10.2 Å apart. There, at one mean-value k-point, away from Γ, VASP relaxed nine defect structures with PBEsol, and then, with r²SCAN, the best at each charge that the defect held. A relaxation stops, often at its first step in the second functional, once it is predicted to gain under 4 meV more in the first or 8 meV in the second, and that gain is counted. One that runs out of steps may have up to 50 meV left. The size correction (after Kumagai and Oba) uses a static permittivity of 15.2 to 17.3 by axis. Of two sites it is on the one that is lowest at a charge of +1, by 0.17 eV in PBEsol. Its other charges were started only there, and on another site its levels may differ.", "Only the nearest neighbours are listed, so longer bonds may be left out.", "The remaining notes are on the crystal's structure and ground state.", "The gap in r²SCAN is typically 20 to 30% too narrow, by our tests."], "caution": "Some of these results are doubtful; see the notes after them.", "structure": {"cell": {"a": 5.88, "c": 14.359}, "sites": [["Ba", "2c", "1/3", "2/3", 0.25], ["Ba", "4f", "1/3", "2/3", 0.5608], ["Te", "4e", 0, 0, 0.1495], ["O", "6h", 0.8572, 0.7144, 0.25], ["O", "12k", 0.1634, 0.3268, 0.0911]], "relaxed_in": "r²SCAN", "starting_structure": "a measured one from the Crystallography Open Database"}, "values": {"stable_charges": null, "transition_levels": null, "formation_energy_with_fermi_level_at_valence_band_top_eV": null, "formation_energy_with_fermi_level_in_mid_gap_eV": null}, "ground_state": {"method": "r²SCAN", "program": "our DFT code", "energy_above_hull_meV_per_atom": 0, "magnetic_order": "none"}, "notes_on_the_results": {"notes": ["The band edges are HSE06's, by our DFT code, 4.5 eV apart. Aligned by the mean electrostatic potential, HSE06's valence-band top lies 0.84 eV below r²SCAN's, and its conduction-band bottom 0.31 eV above r²SCAN's, whose gap is 3.34 eV with the supercell's settings. These values leave out spin–orbit coupling, which hardly changes the ground state's gap. Unless it is said below, a deep level stays put while those edges move, so its depth changes by that edge's shift.", "The defect's levels aren't settled, since at a charge of −1 a run didn't finish or didn't settle.", "The study goes on without counting those runs of the defect, so none of the numbers below is settled. As the Fermi level rises through the gap, the defect's charge goes from +1 to −1. (+1/−1) lies 3.04 eV above the valence-band top and 1.45 eV below the conduction-band bottom. It takes more than one electron at once (negative U), and there the charge 0 lies 0.17 eV higher. A missing state could only deepen the donor level.", "At a charge of +1, it has 2 Te at 2.72 Å, 8 O at 2.83 to 3.06 Å and 4 Ba at 3.07 to 3.12 Å, where O had 2 Te at 2.05 Å, 6 O at 2.52 to 2.77 Å and 2 Ba at 2.95 Å, and lies 0.7 Å off the site. At a charge of −1, it has 8 O at 2.79 to 3.36 Å, 2 Te at 2.85 to 2.89 Å and 4 Ba at 3.01 to 3.13 Å, where O had 2 Te at 2.05 Å, 6 O at 2.52 to 2.77 Å and 2 Ba at 2.95 Å, and lies 0.8 Å off the site.", "Formation energy, not settled: 1.97 eV with the Fermi level in mid-gap (−0.28 eV at the valence-band top and 1.32 eV at the conduction-band bottom), under the conditions of growth that favour the defect most, with chemical potentials, counted from the elements at 0 K, of −1.64 eV for Cl and −1.10 eV for O, in equilibrium with O₂ gas at 1000 K and 1 bar and solid Ba₆(Te₂O₆)(TeO₃)₂Cl₄ (structure by analogy). Where the energy is below zero, the defect would form until it had moved the Fermi level.", "At a charge of −1 the defect can capture a hole from the valence-band top, which frees 2.88 eV. Its luminescence isn't settled, since its levels aren't, so these numbers are only for information. The atoms then move, by 5.8 amu^½ Å in mass-weighted distance, and give 1.12 eV to phonons, so the emission peaks at 1.75 eV. Of that relaxation, 0.34 eV is the correction for the cell's size, mostly for the ions' polarisation beyond it. The motion and its forces are only those within the cell. By the forces that set off that motion, the phonons' mean energy is 52 meV, and so the Huang–Rhys factor is 22. That makes the band 0.57 eV wide at half its height in the cold, and 0.65 eV at 300 K. The two states' parabolas cross 0.68 eV up, which is the classical barrier to capture without light. Any error in HSE06's gap passes into these energies. This capture is at the level (0/−1), 2.88 eV above the valence-band top and 1.62 eV below the conduction-band bottom. That isn't among the levels above, since the state at a charge of 0 misses being stable by 0.17 eV where it comes nearest. In that state, with one unpaired electron and 86% of the atoms' spin on one Te and four O, it has 2 Te at 2.78 to 2.84 Å, 8 O at 2.79 to 3.27 Å and 4 Ba at 3.04 to 3.14 Å, where O had 2 Te at 2.05 Å, 6 O at 2.52 to 2.77 Å and 3 Ba at 2.95 to 3.34 Å, and lies 0.8 Å off the site.", "At a charge of −1 at least one starting structure didn't settle, or rearranged the whole cell, and is left out."]}, "run_times": {"this_property": ["Our DFT code, HSE06 single point with band energies (28 atoms, 32 k-points, bands at 1 k-point): 1.8 min on 16 vCPUs (AMD EPYC).", "Our DFT code, r²SCAN single point with band energies (28 atoms, 50 k-points, bands at 4 k-points): 19 s on 4 vCPUs (AMD EPYC).", "Our DFT code, r²SCAN DFPT Γ-point phonons, permittivity and Born charges with their ground state (28 atoms, 32 k-points, further k-points of its own for the field's response): 91 s on 16 vCPUs (AMD EPYC).", "pydefect, finite-size charge corrections, 8 runs: 2 s each on 4 vCPUs (AMD EPYC), summing to 16 s.", "Its runs, timed or not, include those on the perfect crystal, and any on an element, but not those behind its hull of competing phases."]}}